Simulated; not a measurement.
{"formula": "La6NiIr2", "space_group": "P2_1/c", "property": "Bader charges", "method": {"name": "r²SCAN, with Bader's analysis of the density", "program": "our DFT code", "known_error": "In our tests on over 100 crystals, our DFT code's and VASP's mean charges of an element differed by 0.01 e in the median, and by about 0.3 e at most, in perchlorates, where our DFT code's match a calculation with all the electrons."}, "notes": ["Sites are numbered by element in the order of the structure's list, and are given only where an element's atoms differ by 0.05 e or more.", "A Bader charge is not an oxidation state: in a salt it's usually smaller, and in an alloy it also counts how the atoms share the space.", "Our own script averages the atoms' charges, and gives any maximum of the density on a bond between two like atoms of a non-metal or metalloid to those atoms.", "Electrons between the atoms, as in an electride, count as an atom's unless the density has a maximum there.", "The values leave out spin–orbit coupling."], "structure": {"cell": {"a": 6.959, "b": 7.394, "c": 12.28, "beta": 120.31}, "sites": [["La", "4e", 0.0783, 0.064, 0.2481], ["La", "4e", 0.2775, 0.6799, 0.0926], ["La", "4e", 0.3807, 0.1758, 0.0626], ["Ni", "2a", 0, 0, 0], ["Ir", "4e", 0.3275, 0.1094, 0.7856]], "relaxed_in": "r²SCAN", "starting_structure": "a calculated one from the Alexandria database"}, "values": {"mean_charges_e": {"La": 0.96, "Ni": -1.46, "Ir": -2.16}, "charges_of_unlike_sites_e": {"La1": 0.93, "La2": 0.95, "La3": 1.02}, "mean_basin_volumes_Å3": {"La": 29.6, "Ni": 24.7, "Ir": 35.2}}, "ground_state": {"method": "r²SCAN", "program": "our DFT code", "energy_above_hull_meV_per_atom": 39, "magnetic_order": "none"}, "run_times": {"this_property": ["Our DFT code, r²SCAN single point with Bader charges (18 atoms, 168 k-points): 65 s on 16 vCPUs (Intel Xeon)."]}}